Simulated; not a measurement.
{"formula": "KAgPuBr6", "space_group": "P-31c", "property": "magnetic ordering temperature, exchange couplings and magnons", "method": {"name": "r²SCAN+U (U = 1 eV on Pu) fit to collinear orders' energies, with a classical Monte Carlo", "program": "The DFT code and UppASD 6.0.2", "known_error": "Our tests had too few crystals with such spins to give its error."}, "notes": ["These values belong to the calculated collinear order, which may well not be the real one, and another order would have others.", "The couplings are from the energies of collinear orders, with the relaxed crystal held. 9 runs were made, in cells of up to 36 atoms. The k-meshes have 15 to 32 points. The order's distortion, which is averaged out of the structure, is left out of these runs too. It lowers the calculated order, so the model can understate that order's stability and its ordering temperature.", "The Curie–Weiss temperature is much rougher than an ordering temperature, and can have the wrong sign where couplings compete.", "With the same couplings, quantum spins S would have mean-field and Curie–Weiss temperatures (S + 1)/S times as large as these classical ones.", "With a U the couplings and magnons may still be too strong. Classical spins order too low, which can hide that in the temperature.", "The remaining notes are on the crystal's structure and ground state.", "An order of f orbitals can distort a crystal far more here than it really does.", "The ground state's two gaps alone don't show whether spin–orbit coupling has inverted the bands.", "r²SCAN+U can choose the wrong magnetic order, or give one to a crystal that really has none."], "caution": "The crystal's structure or ground state is in some doubt; see the notes after the results.", "structure": {"cell": {"a": 7.247, "c": 14.38}, "sites": [["K", "2b", 0, 0, 0], ["Ag", "2c", "1/3", "2/3", 0.25], ["Pu", "2d", "2/3", "1/3", 0.25], ["Br", "12i", 0.0106, 0.3661, 0.6379]], "relaxed_in": "r²SCAN+U (U = 1 eV on Pu)", "starting_structure": "a calculated one from the Alexandria database"}, "values": {"curie_temperature_K": null}, "ground_state": {"method": "r²SCAN+U", "program": "dft", "energy_above_hull_meV_per_atom": 21, "magnetic_order": "ferromagnetic", "kind_of_order_is_decided_in_this_method": false}, "notes_on_the_results": {"notes": ["Because of the f moments of Pu, none of the figures below is given as a value.", "They are fitted to E = −Σ J e·e over pairs of unit vectors, so a positive J favours parallel spins. There are 2 couplings, out to 8.3 Å, which take in those of longer bonds. The fit misses the energies by 0.03 meV per spin, where those energies span 0.97 meV per spin. So large a misfit could hide weak couplings that matter, so the results are rough. The spins are Pu 4.0 μB, by the orders' net moments. Spin–orbit coupling is left out, and the functional describes the f moments of Pu badly, so what follows may be far from the truth. One of the orders lies 0.11 meV per spin below the calculated order.", "The chief couplings in meV, each with the first atom's number of such neighbours: Pu–Pu +0.22 (6 at 7.25 Å), −0.02 (6 at 8.32 Å).", "All of one atom's couplings add up to: Pu +1.23 meV.", "Cooled in UppASD, the model ends in another collinear order, 0.10 meV per spin below this order. That gain is 13.4% of the cooled state's energy. In that state the Pu–Pu pairs at 8.32 Å that are parallel in this order have a mean cosine of −1.00.", "In a classical Monte Carlo (UppASD) the cooled state orders at 3.7 K, against 5.5 K in mean field. That state isn't the collinear order that was calculated. The Curie–Weiss temperature is +4.8 K for these classical spins.", "The remaining notes are on the crystal's structure and ground state.", "The ground state's moments on plutonium are the spins alone, without the orbital moments that spin–orbit coupling brings. The real moments on plutonium, and their order, may be quite different, or they may vanish.", "The magnetic order is undecided, since the lowest states are too close to rank with confidence. The spins lie 7.2 Å or more apart and hardly couple, so they would be paramagnetic at all but the lowest temperatures.", "An order of the f orbitals strains the crystal by up to 1.1% and shifts atoms by up to 0.06 Å, which is averaged out in the structure that is given."]}, "run_times": {"this_property": ["r²SCAN+U single point, 2 runs (18 atoms, 32 k-points, spin-polarised): 96 s to 2.4 min each on 4 vCPUs (Intel Xeon).", "r²SCAN+U single point, 7 runs (36 atoms, spin-polarised): from 45 s to 2.4 min (both of those: 16 k-points) on 16 vCPUs, summing to 9.7 min.", "UppASD, classical Heisenberg Monte Carlo temperature scan with the model's ground state (2 spins and 12 couplings per cell, supercells of some thousands of spins): 30 s on 16 vCPUs (Intel Xeon).", "Together these used 3.0 vCPU-hours."]}}